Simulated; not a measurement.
{"formula": "RbTl2Np3O12", "space_group": "R-3m", "property": "effective masses", "method": {"name": "r²SCAN without spin–orbit coupling or phonons, as the bare bands' conductivity masses, averaged over each edge's carriers at 300 K", "program": "The DFT code and BoltzTraP2 26.3.1"}, "notes": ["A carrier's mass is the harmonic mean over directions.", "The distance to the next band is the least at one k-point, among the states within 0.1 eV of the edge.", "A density-of-states mass gives the effective density of states at 300 K, and can lie under the conductivity mass where a band isn't parabolic.", "Values are capped at 50 mₑ. A heavier mass is only rough, and the interpolation's noise can make it far too light.", "In reality an actinide's 5f bands are much changed by spin–orbit coupling and by correlation, which are left out, so the figures for any edge that is made of them are only a rough guide.", "Coordinates of k are in the reciprocal axes of the conventional cell.", "The remaining notes are on the crystal's structure and ground state.", "The ground state's two gaps alone don't show whether spin–orbit coupling has inverted the bands.", "Where empty 5f levels set the gap, that in r²SCAN can be far narrower than a hybrid functional's, and we haven't tested it against measurement.", "With spin–orbit coupling a gap in r²SCAN is usually too narrow, unless the bands are inverted, so it needn't be nearer the real one than the gap without."], "caution": "Some of these results are doubtful; see the notes after them.", "values": {"electron_mass_mₑ": "over 50", "electron_masses_by_direction_mₑ": {"in the ab plane": "over 50", "along c": "over 50"}, "electron_density_of_states_mass_mₑ": 24, "effective_density_of_conduction_states_at_300_K_per_cm3": 3e+21, "conduction_bottom_at": "zone-boundary point k = (0, 0, 1.5)", "distance_to_the_next_conduction_band_eV": 0.01, "hole_mass_mₑ": 1.7, "hole_masses_by_direction_mₑ": {"in the ab plane": 1.8, "along c": 1.6}, "hole_density_of_states_mass_mₑ": 1.7, "effective_density_of_valence_states_at_300_K_per_cm3": 5.4e+19, "valence_top_at": "Γ", "distance_to_the_next_valence_band_eV": 0.6}, "structure": {"cell": {"a": 7.974, "c": 17.535}, "sites": [["Rb", "3a", 0, 0, 0], ["Tl", "6c", 0, 0, 0.3867], ["Np", "9d", 0.5, 0, 0.5], ["O", "18h", 0.1268, 0.8732, 0.144], ["O", "18h", 0.1335, 0.8665, 0.7331]], "relaxed_in": "r²SCAN", "starting_structure": "a calculated one from the Alexandria database"}, "ground_state": {"method": "r²SCAN", "program": "dft", "energy_above_hull_meV_per_atom": 71, "magnetic_order": "none"}, "notes_on_the_results": {"notes": ["Electrons, whose edge lies at the zone-boundary point k = (0, 0, 1.5): 61 mₑ in the ab plane and 240 along c, with a harmonic mean of 81. Their density-of-states mass, with all bands and valleys, is 24.4 mₑ. At the edge's own wavevector, the next band lies 0.09 eV higher. Among the states within 0.1 eV of the edge, that vertical distance falls to about 0.01 eV.", "HSE06 puts the conduction bottom at Γ, so the electrons' masses may differ from these.", "The gap of these bands, 0.88 eV, is well under HSE06's with spin–orbit coupling, 2.00, so their edges may be other states than the real ones, or have other shapes."], "on_the_method": {"known_error": "We have no test on bands as narrow as its electrons', whose masses depend strongly on the functional, and whose real carriers often hop as small polarons."}}, "run_times": {"this_property": ["r²SCAN single point with band energies, 4 runs (18 atoms, 80 k-points): from 12 s (bands at 31 k-points) to 49 s (bands at 320 k-points) on 16 vCPUs (Intel Xeon), summing to 2.1 min.", "BoltzTraP2, band interpolation and Boltzmann transport (18 atoms, 6 bands, 65 irreducible k-points): 4 s on 4 vCPUs (AMD EPYC).", "Together these used 34 vCPU-minutes."]}}